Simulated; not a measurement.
{"formula": "Ba2InGa4Al3", "space_group": "P-4m2", "property": "electric field gradients and quadrupole couplings", "method": {"name": "r²SCAN", "program": "dft", "known_error": "In our tests on 74 crystals, 83 quadrupole couplings of various elements lay typically 10% from the measured ones, and within 25% four times in five, though small ones can be far off."}, "notes": ["The gradients are for atoms at rest. Vzz is the tensor's principal value of largest size. A coupling is the size of eQVzz/h, for the isotope's tabulated quadrupole moment Q (Stone, IAEA, INDC(NDS)-0833, 2021). A site's number counts its element's sites in the structure's order.", "Spin–orbit coupling is left out, which can move the gradients at and beside In. In our tests it moved some heavy elements' by next to nothing, and Bi's in Bi₂Se₃ by over half."], "caution": "Some of these results are doubtful; see the notes after them.", "values": {"sites": {"Ba": {"Vzz_1e21_V_per_m2": 3.42, "asymmetry": 0.13, "isotope": "137Ba", "quadrupole_coupling_size_MHz": 19.5, "highest_NQR_line_MHz": 9.77}, "In": {"Vzz_1e21_V_per_m2": -8.96, "asymmetry": 0.0, "isotope": "115In", "quadrupole_coupling_size_MHz": 167, "highest_NQR_line_MHz": 27.9}, "Ga1": {"Vzz_1e21_V_per_m2": -7.61, "asymmetry": 0.0, "isotope": "69Ga", "quadrupole_coupling_size_MHz": 31.5, "highest_NQR_line_MHz": 15.7}, "Ga2": {"Vzz_1e21_V_per_m2": -7.57, "asymmetry": 0.0, "isotope": "69Ga", "quadrupole_coupling_size_MHz": 31.3, "highest_NQR_line_MHz": 15.6}, "Ga3": {"Vzz_1e21_V_per_m2": -2.32, "asymmetry": 0.54, "isotope": "69Ga", "quadrupole_coupling_size_MHz": 9.6, "highest_NQR_line_MHz": 5.03}, "Al1": {"Vzz_1e21_V_per_m2": -1.94, "asymmetry": 0.0, "Vzz_axis": "along c", "isotope": "27Al", "quadrupole_coupling_size_MHz": 6.88, "highest_NQR_line_MHz": 2.06}, "Al2": {"Vzz_1e21_V_per_m2": -0.14, "asymmetry": 0.33, "Vzz_axis": "along c (towards a neighbouring Ga)", "isotope": "27Al", "quadrupole_coupling_size_MHz": 0.502, "highest_NQR_line_MHz": 0.147}}}, "structure": {"cell": {"a": 4.616, "c": 11.05}, "sites": [["Ba", "2g", 0, 0.5, 0.258], ["In", "1a", 0, 0, 0], ["Ga", "1c", 0.5, 0.5, 0.5], ["Ga", "1d", 0, 0, 0.5], ["Ga", "2g", 0, 0.5, 0.8599], ["Al", "1b", 0.5, 0.5, 0], ["Al", "2g", 0, 0.5, 0.6226]], "relaxed_in": "r²SCAN", "starting_structure": "a calculated one from the Alexandria database"}, "ground_state": {"method": "r²SCAN", "program": "dft", "energy_above_hull_meV_per_atom": 23, "magnetic_order": "none"}, "notes_on_the_results": {"notes": ["At Al2, a coarser mesh of k-points changes the gradient by 8%.", "By Löwdin's projections, Al1's p orbital along the axis of Vzz holds 0.71 electrons, and the two across it 0.58 each on average; Al2's p orbital along the axis of Vzz holds 0.68 electrons, and the two across it 0.68 each on average. These counts move charge from anions to cations, so they compare only between sites with like neighbours, and to about 0.03 electron. In our tests an imbalance of under 0.2 electron followed the gradient poorly.", "At Ba, In, Ga1, Ga2 and Ga3, a coarser mesh of k-points may change the gradient by up to a quarter, or by 0.04 × 10²¹ V/m² where it is small."]}, "run_times": {"this_property": ["r²SCAN single point with electric field gradients (10 atoms, 1,620 k-points): 17 s on 16 vCPUs (AMD EPYC).", "r²SCAN single point with electric field gradients (10 atoms, 784 k-points): 34 s on 4 vCPUs (AMD EPYC).", "r²SCAN single point (10 atoms, 384 k-points): 32 s on 4 vCPUs (AMD EPYC).", "Together these used 8.9 vCPU-minutes."]}}